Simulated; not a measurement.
{"formula": "CaAu8In2", "space_group": "C2/m", "property": "plasma frequency and Fermi velocity", "method": {"name": "r²SCAN", "program": "The DFT code and BoltzTraP2 26.3.1", "known_error": "In our tests on 28 metals, its plasma frequencies missed the measured ones by 13% in the median and were mostly too high, most of all in the magnets Fe and FeSn, at 1.7 and 2.6 times the measured."}, "notes": ["BoltzTraP2 interpolated the bands from 6132 irreducible k-points. The sums over the Fermi surface are at 300 K, without spin–orbit coupling. The plasma frequency is Drude's, unscreened. All electrons are taken to have one mean free path λ, which isn't calculated. Correlations that make electrons heavier are left out."], "values": {"plasma_frequency_eV": 5.6, "rms_fermi_velocity_1e5_m_per_s": 9.59, "resistivity_times_mean_free_path_1e-16_ohm_m2": 15.8, "lowest_plasma_frequency_eV": 4.98, "highest_plasma_frequency_eV": 5.99, "resistivity_times_mean_free_path_along_best_axis_1e-16_ohm_m2": 13.7, "resistivity_times_mean_free_path_along_worst_axis_1e-16_ohm_m2": 19.5}, "structure": {"cell": {"a": 15.513, "b": 4.135, "c": 6.836, "beta": 107.56}, "sites": [["Ca", "2a", 0, 0, 0], ["Au", "4i", 0.0944, 0, 0.4595], ["Au", "4i", 0.1769, 0, 0.9167], ["Au", "4i", 0.3567, 0, 0.7939], ["Au", "4i", 0.4589, 0, 0.2768], ["In", "4i", 0.2807, 0, 0.3402]], "relaxed_in": "r²SCAN", "starting_structure": "a calculated one from the Alexandria database"}, "ground_state": {"method": "r²SCAN", "program": "dft", "energy_above_hull_meV_per_atom": 64, "magnetic_order": "none"}, "notes_on_the_results": {"notes": ["The plasma frequency is 5.99 eV at 20° from the normal to the bc plane, 5.77 along b and 4.98 at 20° from c, with a root mean square of 5.60. On their own k-mesh, these sums have 0.25 states per eV and atom at the Fermi level.", "The resistivity times λ is 13.7 × 10⁻¹⁶ Ω m² at 13° from [101], 15.2 along b and 19.5 at 21° from c, with a harmonic mean of 15.8."]}, "run_times": {"this_property": ["r²SCAN single point with band energies, 17 runs (11 atoms, 225 k-points): from 9 s (bands at 109 k-points) to 71 s (bands at 876 k-points) on 16 vCPUs, summing to 8.9 min.", "BoltzTraP2, band interpolation and Boltzmann transport, 4 runs (11 atoms, 6 bands): from 7 s (109 irreducible k-points) to 24 s (2,118 irreducible k-points) on 4 vCPUs (AMD EPYC), summing to 53 s.", "BoltzTraP2, band interpolation and Boltzmann transport (11 atoms, 6 bands, 6,132 irreducible k-points): 1.8 min on 32 vCPUs (Intel Xeon).", "Together these used 3.4 vCPU-hours."]}}